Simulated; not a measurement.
{"series": "Ions by the loss of Br from RhBrₙ, in the gas", "what_changes": "the number of Br ligands, n", "about": "These values are gathered from the members' own records, and the series may have further members that aren't given here. A pair of members is compared in the methods that have both. The methods disagree on it if two put it in opposite orders, each by more than any stated margin, and it's otherwise too close to tell if one is within that margin. Signs are counted likewise. A percentage is null where the mean size is within the margin. Agreement between methods doesn't show that they're right.", "quantities": [{"quantity": "the threshold at 0 K of dissociative attachment, with the electron on what is lost, in eV", "methods_and_checks": ["A threshold is the least energy that an electron has to bring for the parts at rest, with no barrier or resonance calculated, and a negative one means that the step gives out energy. Single points in PySCF, in a triple-zeta basis with diffuse functions (quadruple zeta for CCSD(T)), on ωB97X-D3(BJ) structures, with a shared spin–orbit shift and, unless the value is vertical, zero-point energy. A member may never have been made. Each ion has the lowest form that any start reached. Other isomers weren't searched for, and may lie lower. Thresholds of attachment aren't checked against measurements."], "members": [{"member": "e⁻ + RhBr → Rh + Br⁻", "note": "The doublet of Rh lies too close to its quartet to be sure of its spin. One determinant may give only part of the spin–orbit lowering of the free Rh, so thresholds that produce it may be too high.", "ωB97M-V": -0.03, "PBE0-D3(BJ)": -0.17, "r²SCAN-D4": -0.18, "B2GP-PLYP-D3(BJ)": -0.17, "CCSD(T)": -0.23}, {"member": "e⁻ + RhBr2 → RhBr + Br⁻", "ωB97M-V": -0.85, "PBE0-D3(BJ)": -0.59, "r²SCAN-D4": -0.38, "B2GP-PLYP-D3(BJ)": -0.81, "CCSD(T)": -0.69}, {"member": "e⁻ + RhBr3 → RhBr2 + Br⁻", "note": "The methods disagree on the spin of RhBr3: the triplet is lower in PBE0-D3(BJ) and r²SCAN-D4, by up to 0.19 eV. The relaxed RhBr3 is taken as the singlet in every method. The methods disagree on the spin of RhBr3: the quintet is lower in r²SCAN-D4, by up to 0.06 eV. The relaxed RhBr3 is taken as the singlet in every method.", "ωB97M-V": -1.66, "PBE0-D3(BJ)": -1.54, "r²SCAN-D4": -1.33, "B2GP-PLYP-D3(BJ)": -1.08, "CCSD(T)": -1.41}, {"member": "e⁻ + RhBr4 → RhBr3 + Br⁻", "note": "The methods disagree on the spin of RhBr3: the triplet is lower in PBE0-D3(BJ) and r²SCAN-D4, by up to 0.19 eV. The relaxed RhBr3 is taken as the singlet in every method. The methods disagree on the spin of RhBr3: the quintet is lower in r²SCAN-D4, by up to 0.06 eV. The relaxed RhBr3 is taken as the singlet in every method.", "ωB97M-V": -1.85, "PBE0-D3(BJ)": -1.47, "r²SCAN-D4": -1.2, "B2GP-PLYP-D3(BJ)": -1.44, "CCSD(T)": -1.64}], "agreement": {"margin": 0.05, "all methods": {"on_each_member's_sign": {"agree": 3, "disagree": 0, "too_close_to_tell": 1}, "on_each_pair's_order": {"agree": 5, "disagree": 1}}, "PBE0-D3(BJ) against ωB97M-V": {"on_each_member's_sign": {"agree": 3, "disagree": 0, "too_close_to_tell": 1}, "on_each_pair's_order": {"agree": 5, "disagree": 1}, "mean_difference": 0.155, "mean_absolute_difference_as_percent_of_the_mean_size": 20.5, "mean_absolute_difference_in_changes_between_members_as_percent_of_their_mean_size": 27.1}, "r²SCAN-D4 against ωB97M-V": {"on_each_member's_sign": {"agree": 3, "disagree": 0, "too_close_to_tell": 1}, "on_each_pair's_order": {"agree": 5, "disagree": 1}, "mean_difference": 0.325, "mean_absolute_difference_as_percent_of_the_mean_size": 36.4, "mean_absolute_difference_in_changes_between_members_as_percent_of_their_mean_size": 40.5}, "B2GP-PLYP-D3(BJ) against ωB97M-V": {"on_each_member's_sign": {"agree": 3, "disagree": 0, "too_close_to_tell": 1}, "on_each_pair's_order": {"agree": 6, "disagree": 0}, "mean_difference": 0.222, "mean_absolute_difference_as_percent_of_the_mean_size": 26.7, "mean_absolute_difference_in_changes_between_members_as_percent_of_their_mean_size": 40.4}, "CCSD(T) against ωB97M-V": {"on_each_member's_sign": {"agree": 3, "disagree": 0, "too_close_to_tell": 1}, "on_each_pair's_order": {"agree": 6, "disagree": 0}, "mean_difference": 0.105, "mean_absolute_difference_as_percent_of_the_mean_size": 18.7, "mean_absolute_difference_in_changes_between_members_as_percent_of_their_mean_size": 22.3}}}, {"quantity": "the threshold at 0 K of dissociative ionisation, in eV", "methods_and_checks": ["A threshold is the least energy that an electron has to bring for the parts at rest, with no barrier or resonance calculated, and a negative one means that the step gives out energy. Single points in PySCF, in a triple-zeta basis with diffuse functions (quadruple zeta for CCSD(T)), on ωB97X-D3(BJ) structures, with a shared spin–orbit shift and, unless the value is vertical, zero-point energy. A member may never have been made. Each ion has the lowest form that any start reached. Other isomers weren't searched for, and may lie lower. The check that follows covers only the members that are marked as within it. On 16 measured thresholds of dissociative ionisation (of halomethanes, three hydrides and three carbonyls), ωB97M-V is off by a mean of 0.25 eV (2.1%), which passes the limit of 3% that was set beforehand, as do its trends."], "members": [{"member": "e⁻ + RhBr → Rh⁺ + Br + 2 e⁻", "note": "The spin–orbit shift, which is only rough for a transition metal's ions, is 0.15 eV for this value. One determinant may give only part of the spin–orbit lowering of the free Rh⁺, so thresholds that produce it may be too high.", "ωB97M-V": 10.31, "PBE0-D3(BJ)": 10.62, "r²SCAN-D4": 10.86, "B2GP-PLYP-D3(BJ)": 10.46, "CCSD(T)": 10.46}, {"member": "e⁻ + RhBr2 → RhBr⁺ + Br + 2 e⁻", "note": "The spin–orbit shift, which is only rough for a transition metal's ions, is 0.31 eV for this value.", "ωB97M-V": 11.16, "PBE0-D3(BJ)": 11.32, "r²SCAN-D4": 11.49, "B2GP-PLYP-D3(BJ)": 11.16, "CCSD(T)": 11.29}, {"member": "e⁻ + RhBr3 → RhBr2⁺ + Br + 2 e⁻", "note": "The methods disagree on the spin of RhBr3: the triplet is lower in PBE0-D3(BJ) and r²SCAN-D4, by up to 0.19 eV. The relaxed RhBr3 is taken as the singlet in every method. The methods disagree on the spin of RhBr3: the quintet is lower in r²SCAN-D4, by up to 0.06 eV. The relaxed RhBr3 is taken as the singlet in every method. Its own record has more doubts.", "ωB97M-V": 11.25, "PBE0-D3(BJ)": 11.26, "r²SCAN-D4": 11.35, "B2GP-PLYP-D3(BJ)": 11.64, "CCSD(T)": 11.34}, {"member": "e⁻ + RhBr4 → RhBr3⁺ + Br + 2 e⁻", "note": "The methods disagree on the spin of RhBr3⁺: the doublet is lower in ωB97M-V, by up to 0.06 eV. The relaxed RhBr3⁺ is taken as the quartet in every method.", "ωB97M-V": 11.11, "PBE0-D3(BJ)": 10.99, "r²SCAN-D4": 10.95, "B2GP-PLYP-D3(BJ)": 10.96, "CCSD(T)": 11.04}], "agreement": {"margin": 0.05, "all methods": {"on_each_member's_sign": {"agree": 4, "disagree": 0}, "on_each_pair's_order": {"agree": 4, "disagree": 1, "too_close_to_tell": 1}}, "PBE0-D3(BJ) against ωB97M-V": {"on_each_member's_sign": {"agree": 4, "disagree": 0}, "on_each_pair's_order": {"agree": 4, "disagree": 1, "too_close_to_tell": 1}, "mean_difference": 0.09, "mean_absolute_difference_as_percent_of_the_mean_size": 1.4, "mean_absolute_difference_in_changes_between_members_as_percent_of_their_mean_size": 50.2}, "r²SCAN-D4 against ωB97M-V": {"on_each_member's_sign": {"agree": 4, "disagree": 0}, "on_each_pair's_order": {"agree": 4, "disagree": 1, "too_close_to_tell": 1}, "mean_difference": 0.205, "mean_absolute_difference_as_percent_of_the_mean_size": 2.6, "mean_absolute_difference_in_changes_between_members_as_percent_of_their_mean_size": 82.2}, "B2GP-PLYP-D3(BJ) against ωB97M-V": {"on_each_member's_sign": {"agree": 4, "disagree": 0}, "on_each_pair's_order": {"agree": 5, "disagree": 0, "too_close_to_tell": 1}, "mean_difference": 0.0975, "mean_absolute_difference_as_percent_of_the_mean_size": 1.6, "mean_absolute_difference_in_changes_between_members_as_percent_of_their_mean_size": 61.7}, "CCSD(T) against ωB97M-V": {"on_each_member's_sign": {"agree": 4, "disagree": 0}, "on_each_pair's_order": {"agree": 4, "disagree": 0, "too_close_to_tell": 2}, "mean_difference": 0.075, "mean_absolute_difference_as_percent_of_the_mean_size": 1.0, "mean_absolute_difference_in_changes_between_members_as_percent_of_their_mean_size": 24.4}}}, {"quantity": "the threshold at 0 K of dissociative attachment, with the electron on what remains, in eV", "methods_and_checks": ["A threshold is the least energy that an electron has to bring for the parts at rest, with no barrier or resonance calculated, and a negative one means that the step gives out energy. Single points in PySCF, in a triple-zeta basis with diffuse functions (quadruple zeta for CCSD(T)), on ωB97X-D3(BJ) structures, with a shared spin–orbit shift and, unless the value is vertical, zero-point energy. A member may never have been made. Each ion has the lowest form that any start reached. Other isomers weren't searched for, and may lie lower. Thresholds of attachment aren't checked against measurements."], "members": [{"member": "e⁻ + RhBr → Rh⁻ + Br", "note": "The spin–orbit shift, which is only rough for a transition metal's ions, is 0.16 eV for this value. One determinant may give only part of the spin–orbit lowering of the free Rh⁻, so thresholds that produce it may be too high.", "ωB97M-V": 2.2, "PBE0-D3(BJ)": 2.18, "r²SCAN-D4": 2.14, "B2GP-PLYP-D3(BJ)": 2.09, "CCSD(T)": 1.89}, {"member": "e⁻ + RhBr2 → RhBr⁻ + Br", "note": "In the reference determinant of CCSD(T), RhBr⁻ is a mixture of spins (⟨S²⟩ is 1.49, against 0.75 for a pure doublet), which makes CCSD(T) less sure.", "ωB97M-V": 0.79, "PBE0-D3(BJ)": 1.12, "r²SCAN-D4": 1.27, "B2GP-PLYP-D3(BJ)": 0.75, "CCSD(T)": 0.93}, {"member": "e⁻ + RhBr3 → RhBr2⁻ + Br", "note": "The methods disagree on the spin of RhBr3: the triplet is lower in PBE0-D3(BJ) and r²SCAN-D4, by up to 0.19 eV. The relaxed RhBr3 is taken as the singlet in every method. The methods disagree on the spin of RhBr3: the quintet is lower in r²SCAN-D4, by up to 0.06 eV. The relaxed RhBr3 is taken as the singlet in every method.", "ωB97M-V": -1.98, "PBE0-D3(BJ)": -1.59, "r²SCAN-D4": -1.27, "B2GP-PLYP-D3(BJ)": -1.44, "CCSD(T)": -1.69}, {"member": "e⁻ + RhBr4 → RhBr3⁻ + Br", "note": "ωB97M-V is 0.40 eV from CCSD(T) for this value, so the main value is unsure. CCSD(T) is unsure, since its triples move it by 0.82 eV for this value. Its own record has more doubts.", "ωB97M-V": -2.82, "PBE0-D3(BJ)": -2.29, "r²SCAN-D4": -1.8, "B2GP-PLYP-D3(BJ)": -1.94, "CCSD(T)": -2.42}], "agreement": {"margin": 0.05, "all methods": {"on_each_member's_sign": {"agree": 4, "disagree": 0}, "on_each_pair's_order": {"agree": 6, "disagree": 0}}, "PBE0-D3(BJ) against ωB97M-V": {"on_each_member's_sign": {"agree": 4, "disagree": 0}, "on_each_pair's_order": {"agree": 6, "disagree": 0}, "mean_difference": 0.307, "mean_absolute_difference_as_percent_of_the_mean_size": 16.3, "mean_absolute_difference_in_changes_between_members_as_percent_of_their_mean_size": 9.6}, "r²SCAN-D4 against ωB97M-V": {"on_each_member's_sign": {"agree": 4, "disagree": 0}, "on_each_pair's_order": {"agree": 6, "disagree": 0}, "mean_difference": 0.537, "mean_absolute_difference_as_percent_of_the_mean_size": 29.1, "mean_absolute_difference_in_changes_between_members_as_percent_of_their_mean_size": 19.5}, "B2GP-PLYP-D3(BJ) against ωB97M-V": {"on_each_member's_sign": {"agree": 4, "disagree": 0}, "on_each_pair's_order": {"agree": 6, "disagree": 0}, "mean_difference": 0.317, "mean_absolute_difference_as_percent_of_the_mean_size": 20.2, "mean_absolute_difference_in_changes_between_members_as_percent_of_their_mean_size": 19.9}, "CCSD(T) against ωB97M-V": {"on_each_member's_sign": {"agree": 4, "disagree": 0}, "on_each_pair's_order": {"agree": 6, "disagree": 0}, "mean_difference": 0.13, "mean_absolute_difference_as_percent_of_the_mean_size": 14.6, "mean_absolute_difference_in_changes_between_members_as_percent_of_their_mean_size": 12.8}}}]}